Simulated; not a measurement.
{"formula": "Zn2MnO3", "space_group": "Cc", "property": "orbital make-up of the electronic states", "method": {"name": "r²SCAN+U (U = 1.7 eV on Mn), with Löwdin's projections of the states", "program": "our DFT code", "known_error": "In our tests on eleven compounds of Cr to Ni, VASP's U, which acts on other orbitals than our DFT code's, gave the d states 1 to 9 points more of the valence edge, in one made the lowest empty state another band's, and moved the d states' centre up by up to 0.4 eV and the anion's p down by up to 0.6 in the five where those were compared, while another choice of orbitals often changes a share by 10 to 60% of itself."}, "notes": ["Our DFT code projects the states on free atoms' orbitals, made orthogonal by Löwdin's method, and our own script averages over energy, so counts and shares are approximate.", "A shell's centre is the mean energy of the middle 80% of its filled states, over all its element's atoms, and its marks are the means around their 10% and 90% points. Its count includes its share of the bonds, so a formally empty shell has one too.", "What a shell has below the lowest energy that is counted, as in the 2s bands of N, O and F, is left out, so its count can be short.", "In our tests against measurement (in arXiv:1505.05245 and arXiv:2007.11150), r²SCAN put the d states of Zn and Cd 1.6 to 3.2 eV too high.", "Energies are from the valence-band top, and states are counted down to −12 eV, or −17 for Zn 3d. A shell may have gaps between its marks, so its centre is a mean and needn't be a level. Weight in a distant band can pull a mark far out, and the centre too.", "The U lowers the filled states of the shell that it acts on and raises the empty ones, so these figures depend on its size.", "The shares of the highest filled and the lowest empty state are means over any states that are degenerate with them. Those within 0.3 eV can differ, since a flatter band nearby can outweigh that state.", "The remaining notes are on the crystal's structure and ground state.", "In our tests on oxides of divalent Mn or Ni, the gap in r²SCAN with a U was mostly too narrow, by up to 1.8 eV.", "r²SCAN+U can choose the wrong magnetic order, or give one to a crystal that really has none."], "caution": "Some of these results are doubtful; see the notes after them.", "structure": {"cell": {"a": 5.656, "b": 9.817, "c": 5.626, "beta": 109.21}, "sites": [["Zn", "4a", 0.0001, 0.0839, -0.0004], ["Zn", "4a", 0, 0.247, 0.5], ["Mn", "4a", 0.0005, 0.4172, 0.9979], ["O", "4a", 0.115, 0.0819, 0.371], ["O", "4a", 0.13, 0.2447, 0.8721], ["O", "4a", 0.1317, 0.4099, 0.3817]], "relaxed_in": "r²SCAN+U (U = 1.7 eV on Mn)", "starting_structure": "a calculated one from the Alexandria database"}, "values": {"filled_shells": {"Zn 3d": {"electrons_per_atom": 9.9, "centre_eV": -5.19, "lower_mark_eV": -6.2, "upper_mark_eV": -2.8}, "Mn 3d": {"electrons_per_atom": 5.2, "centre_eV": -2.22, "lower_mark_eV": -4.8, "upper_mark_eV": -0.4}, "O 2p": {"electrons_per_atom": 5.4, "centre_eV": -3.59, "lower_mark_eV": -6.2, "upper_mark_eV": -1.0}}, "shares_within_0.3_eV_of_the_valence_band_top_percent": {"O 2p": 52, "Mn 3d": 39, "Zn 3d": 7, "the rest": 3}, "shares_within_0.3_eV_of_the_conduction_band_bottom_percent": {"O 2p": 8, "Mn 3d": 1, "Zn 3d": 1, "the rest": 90}, "shares_of_the_highest_filled_state_percent": {"O 2p": 55, "Mn 3d": 35, "Zn 3d": 8, "the rest": 2}, "shares_of_the_lowest_empty_state_percent": {"O 2p": 1, "the rest": 98}}, "ground_state": {"method": "r²SCAN+U", "program": "our DFT code", "energy_above_hull_meV_per_atom": 19, "magnetic_order": "antiferromagnetic"}, "notes_on_the_results": {"notes": ["The rest of the states lies in shells that aren't named, such as most elements' outer s, or in no orbital, as between the atoms. At the conduction-band bottom it is so large that the named shells are a poor description. Most metals' empty p shells aren't projected on, so their neighbours' counts and shares take in part of that weight."]}, "run_times": {"this_property": ["Our DFT code, r²SCAN+U single point with density of states (12 atoms, 6×6×6 k-mesh, 1,584-point k-mesh for the density of states, spin-polarised): 3.0 min on 16 vCPUs (AMD EPYC)."]}}